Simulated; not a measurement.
{"formula": "KHg2GaBr4", "space_group": "Fddd", "property": "Bader charges", "method": {"name": "r²SCAN+rVV10, with Bader's analysis of the density", "program": "our DFT code", "known_error": "In our tests on over 100 crystals, our DFT code's and VASP's mean charges of an element differed by 0.01 e in the median, and by about 0.3 e at most, in perchlorates, where our DFT code's match a calculation with all the electrons."}, "notes": ["A Bader charge is not an oxidation state: in a salt it's usually smaller, and in an alloy it also counts how the atoms share the space.", "Our own script averages the atoms' charges, and gives any maximum of the density on a bond between two like atoms of a non-metal or metalloid to those atoms.", "The values leave out spin–orbit coupling.", "The remaining notes are on the crystal's structure and ground state.", "The gap of a halide in r²SCAN+rVV10 is typically 25 to 35% too narrow, by our tests."], "values": {"mean_charges_e": {"K": 0.86, "Hg": -0.01, "Ga": 1.4, "Br": -0.56}, "mean_basin_volumes_Å3": {"K": 23.8, "Hg": 48.4, "Ga": 12.2, "Br": 40.2}}, "structure": {"origin_choice": 2, "cell": {"a": 8.008, "b": 11.85, "c": 25.169}, "sites": [["K", "8a", 0.125, 0.125, 0.125], ["Hg", "16g", 0.125, 0.125, 0.2803], ["Ga", "8b", 0.125, 0.125, 0.625], ["Br", "32h", 0.0466, 0.2642, 0.8214]], "relaxed_in": "r²SCAN+rVV10", "starting_structure": "a calculated one from the Alexandria database"}, "ground_state": {"method": "r²SCAN+rVV10", "program": "our DFT code", "energy_above_hull_meV_per_atom": 152, "magnetic_order": "none"}, "run_times": {"this_property": ["Our DFT code, r²SCAN+rVV10 single point with Bader charges (16 atoms, 96 k-points): 14 s on 16 vCPUs (Intel Xeon)."]}}